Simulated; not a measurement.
{"formula": "Ba3Ga2O6", "space_group": "I4/mmm", "property": "lattice thermal conductivity", "of": {"temperature_K": 300}, "method": {"name": "harmonic phonons by finite displacements in r²SCAN", "program": "Our DFT code for the forces and phonopy 4.13 for the interpolation, with our own scripts for the force constants and sums", "known_error": "In our tests of r²SCAN, 11 of 136 crystals with a measured structure had an imaginary mode, and in 7 crystals whose lowest mode was at 20i to 73i cm⁻¹, VASP's lay within 9 cm⁻¹ of it."}, "notes": ["Wavevectors q are in the reciprocal axes of the conventional cell.", "The remaining notes are on the crystal's structure and ground state.", "The gap in r²SCAN is typically 20 to 30% too narrow, by our tests."], "values": {"conductivity_W_per_m_K": null}, "structure": {"cell": {"a": 3.962, "c": 21.65}, "sites": [["Ba", "2a", 0, 0, 0], ["Ba", "4e", 0, 0, 0.182], ["Ga", "4e", 0, 0, 0.3947], ["O", "4e", 0, 0, 0.3084], ["O", "8g", 0, 0.5, 0.0873]], "relaxed_in": "r²SCAN", "starting_structure": "a calculated one from the Open Quantum Materials Database"}, "ground_state": {"method": "r²SCAN", "program": "our DFT code", "energy_above_hull_meV_per_atom": 80, "magnetic_order": "none"}, "notes_on_the_results": {"notes": ["No conductivity was calculated, since the Boltzmann equation needs every phonon to be real.", "There are imaginary modes at 1 of the 4 wavevectors that were calculated. The lowest calculated mode is 223i cm⁻¹ at q = (1/2, 1/2, 0). It has 100% of its kinetic energy on O, and moves the atoms mostly perpendicular to c. O moves furthest. So the crystal would distort at 0 K, unless zero-point motion prevents it. Heat can make such a structure stable, which harmonic phonons can't show."]}, "run_times": {"this_property": ["Our DFT code, r²SCAN single point (11 atoms, 200 k-points): 19 s on 4 vCPUs (AMD EPYC).", "Our DFT code, r²SCAN single point, 33 runs: from 10 s (11 atoms, 200 k-points) to 26 s (22 atoms, 100 k-points) on 16 vCPUs (AMD EPYC), summing to 9.4 min.", "Our DFT code, r²SCAN DFPT permittivity and Born charges with their ground state (11 atoms, 100 k-points, further k-points of its own for the field's response): 12 s on 16 vCPUs (AMD EPYC).", "phonopy, phonon spectrum and thermal properties from given force constants (11 atoms): 7 s on 4 vCPUs (Intel Xeon).", "phonopy, phonon density of states from given force constants (11 atoms): 4 s on 4 vCPUs (Intel Xeon).", "Together these used 2.6 vCPU-hours."]}}